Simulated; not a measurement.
{"formula": "RbNa2Mn3(P2O7)2Cl", "space_group": "C2/c", "property": "effective masses", "method": {"name": "r²SCAN+U without spin–orbit coupling or phonons, as the bare bands' conductivity masses, averaged over each edge's carriers at 300 K", "program": "The DFT code and BoltzTraP2 26.3.1"}, "notes": ["A carrier's mass is the harmonic mean over directions.", "The distance to the next band is the least at one k-point, among the states within 0.1 eV of the edge.", "The moments are held in their order, which a real crystal may have lost at 300 K. Another order, even of nearly the same energy, can halve or double a heavy mass.", "Values are capped at 50 mₑ. A heavier mass is only rough, and the interpolation's noise can make it far too light.", "These masses can depend strongly on the U, and with the same U two codes differed by a quarter in one of our tests. Real carriers in such a crystal may hop as small polarons, which are left out.", "The remaining notes are on the crystal's structure and ground state.", "In our tests on oxides of divalent Mn or Ni, the gap in r²SCAN with a U was mostly too narrow, by up to 1.8 eV.", "r²SCAN+U can choose the wrong magnetic order, or give one to a crystal that really has none."], "caution": "Some of these results are doubtful; see the notes after them.", "values": {"electron_mass_mₑ": 0.49, "electron_masses_by_direction_mₑ": {"at 6° from a": 0.48, "along b": 0.49, "at 6° from the normal to the ab plane": 0.5}, "electron_density_of_states_mass_mₑ": 0.49, "effective_density_of_conduction_states_at_300_K_per_cm3": 8.5e+18, "distance_to_the_next_conduction_band_of_its_spin_eV": 0.53, "hole_mass_mₑ": "over 50", "hole_masses_by_direction_mₑ": {"along b": 42, "at 10° from the normal to the bc plane": "over 50", "at 10° from c": "over 50"}, "hole_density_of_states_mass_mₑ": 15, "effective_density_of_valence_states_at_300_K_per_cm3": 1.5e+21, "distance_to_the_next_valence_band_of_its_spin_eV": 0.0}, "structure": {"cell": {"a": 21.173, "b": 5.243, "c": 13.857, "beta": 119.55}, "sites": [["Rb", "4a", 0, 0, 0], ["Na", "8f", 0.2208, 0.0269, 0.1544], ["Mn", "4e", 0, 0.5522, 0.25], ["Mn", "8f", 0.1565, 0.0126, 0.8443], ["P", "8f", 0.1184, 0.4948, 0.6702], ["P", "8f", 0.1581, 0.4848, 0.4932], ["O", "8f", 0.0405, 0.5005, 0.6457], ["O", "8f", 0.1076, 0.4525, 0.0478], ["O", "8f", 0.1189, 0.3713, 0.8832], ["O", "8f", 0.1547, 0.2359, 0.7076], ["O", "8f", 0.1585, 0.1976, 0.4786], ["O", "8f", 0.1664, 0.2907, 0.2447], ["O", "8f", 0.2317, 0.4052, 0.0735], ["Cl", "4e", 0, 0.0403, 0.25]], "relaxed_in": "r²SCAN+U (U = 1.7 eV on Mn)", "starting_structure": "a measured one from the Crystallography Open Database"}, "ground_state": {"method": "r²SCAN+U", "program": "dft", "energy_above_hull_meV_per_atom": 0, "magnetic_order": "antiferromagnetic"}, "notes_on_the_results": {"notes": ["Holes: 42.2 mₑ along b, 210 at 10° from the normal to the bc plane and 600 at 10° from c, with a harmonic mean of 99. Their density-of-states mass, with all bands and valleys, is 15.0 mₑ. At the edge's own wavevector, the next band of its spin lies 0.03 eV lower. Among the states within 0.1 eV of the edge, that vertical distance falls to zero.", "The magnetic cell is twice as large as the crystal's primitive cell. That folds the bands, so the next band can be the same one, brought from another wavevector."], "on_the_method": {"known_error": "We have no test on magnets or on bands as narrow as its holes', whose masses depend strongly on the functional and the U, and whose real carriers often hop as small polarons."}}, "run_times": {"this_property": ["r²SCAN+U single point with band energies, 9 runs (100 atoms, 40 k-points, spin-polarised): from 6.2 min (bands at 26 k-points) to 27 min (bands at 160 k-points) on 16 vCPUs (AMD EPYC), summing to 2.6 h.", "BoltzTraP2, band interpolation and Boltzmann transport (100 atoms, 16 bands, 432 irreducible k-points): 4 s on 4 vCPUs (AMD EPYC).", "Together these used 42 vCPU-hours."]}}